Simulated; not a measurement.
{"formula": "Mg2TiO2(BO3)", "space_group": "Pbam", "property": "effective masses", "method": {"name": "r²SCAN+U without spin–orbit coupling or phonons, as the bare bands' conductivity masses, averaged over each edge's carriers at 300 K", "program": "The DFT code and BoltzTraP2 26.3.1"}, "notes": ["A carrier's mass is the harmonic mean over directions.", "The distance to the next band is the least at one k-point, among the states within 0.1 eV of the edge.", "The moments are held in their order, which a real crystal may have lost at 300 K. Another order, even of nearly the same energy, can halve or double a heavy mass.", "Values are capped at 50 mₑ. A heavier mass is only rough, and the interpolation's noise can make it far too light.", "These masses can depend strongly on the U, and with the same U two codes differed by a quarter in one of our tests. Real carriers in such a crystal may hop as small polarons, which are left out.", "The remaining notes are on the crystal's structure and ground state.", "r²SCAN+U can choose the wrong magnetic order, or give one to a crystal that really has none.", "A U can give moments to a compound with one d electron that really has none, as it does the metal SrVO₃, and VO₂, whose ions really pair."], "caution": "Some of these results are doubtful; see the notes after them.", "values": {"electron_mass_mₑ": 3.1, "electron_masses_by_direction_mₑ": {"along c": 1.1, "along b": "over 50", "along a": "over 50"}, "electron_density_of_states_mass_mₑ": 6.2, "effective_density_of_conduction_states_at_300_K_per_cm3": 3.9e+20, "distance_to_the_next_conduction_band_of_its_spin_eV": 0.0, "hole_mass_mₑ": 26, "hole_masses_by_direction_mₑ": {"along c": 9.7, "along b": "over 50", "along a": "over 50"}, "hole_density_of_states_mass_mₑ": 26, "effective_density_of_valence_states_at_300_K_per_cm3": 3.2e+21, "distance_to_the_next_valence_band_of_its_spin_eV": 0.0}, "structure": {"cell": {"a": 9.278, "b": 12.378, "c": 3.057}, "sites": [["Mg", "2a", 0, 0, 0], ["Mg", "2d", 0, 0.5, 0.5], ["Mg", "4g", 0.0058, 0.2816, 0], ["Ti", "4h", 0.2407, 0.1153, 0.5], ["B", "4h", 0.223, 0.8605, 0.5], ["O", "4g", 0.1098, 0.1422, 0], ["O", "4g", 0.1142, 0.5784, 0], ["O", "4h", 0.1287, 0.3582, 0.5], ["O", "4h", 0.1463, 0.9568, 0.5], ["O", "4h", 0.1459, 0.7644, 0.5]], "relaxed_in": "r²SCAN+U (U = 1.4 eV on Ti)", "starting_structure": "a calculated one from the Materials Project"}, "ground_state": {"method": "r²SCAN+U", "program": "dft", "energy_above_hull_meV_per_atom": 0, "magnetic_order": "antiferromagnetic"}, "notes_on_the_results": {"notes": ["Electrons: 1.06 mₑ along c, 63 along b and 81 along a, with a harmonic mean of 3.10. Their density-of-states mass, with all bands and valleys, is 6.20 mₑ. At the edge's own wavevector, the next band of its spin lies 0.04 eV higher. Among the states within 0.1 eV of the edge, that vertical distance falls to zero.", "Holes: 9.67 mₑ along c, 140 along b and 220 along a, with a harmonic mean of 26.1. Their density-of-states mass, with all bands and valleys, is 25.5 mₑ. Two bands of one spin meet at the edge, to within 5 meV.", "The magnetic cell is twice as large as the crystal's primitive cell. That folds the bands, so the next band can be the same one, brought from another wavevector."], "on_the_method": {"known_error": "We have no test on magnets or on bands as narrow as its electrons' and holes', whose masses depend strongly on the functional and the U, and whose real carriers often hop as small polarons."}}, "run_times": {"this_property": ["r²SCAN+U single point with band energies, 6 runs (72 atoms, 60 k-points, spin-polarised): from 50 s (bands at 1 k-point) to 9.2 min (bands at 320 k-points) on 16 vCPUs, summing to 27 min.", "BoltzTraP2, band interpolation and Boltzmann transport (72 atoms, 24 bands, 312 irreducible k-points): 6 s on 4 vCPUs (AMD EPYC).", "Together these used 7.3 vCPU-hours."]}}